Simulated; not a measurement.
{"formula": "RbTlWCl6", "space_group": "P-31c", "property": "Bader charges", "method": {"name": "r²SCAN+U+rVV10 (U = 3 eV on W), with Bader's analysis of the density", "program": "our DFT code", "known_error": "In our tests on over 100 crystals, our DFT code's and VASP's mean charges of an element differed by 0.01 e in the median, and by about 0.3 e at most, in perchlorates, where our DFT code's match a calculation with all the electrons."}, "notes": ["A Bader charge is not an oxidation state: in a salt it's usually smaller, and in an alloy it also counts how the atoms share the space.", "Our own script averages the atoms' charges, and gives any maximum of the density on a bond between two like atoms of a non-metal or metalloid to those atoms.", "The values leave out spin–orbit coupling.", "The remaining notes are on the crystal's structure and ground state.", "The magnetic orders were compared without spin–orbit coupling, which is strong on W, and can change which is lowest.", "r²SCAN+U+rVV10 can choose the wrong magnetic order, or give one to a crystal that really has none."], "caution": "The crystal's structure or ground state is in some doubt; see the notes after the results.", "values": {"mean_charges_e": {"Rb": 0.88, "Tl": 0.79, "W": 2.15, "Cl": -0.64}, "mean_basin_volumes_Å3": {"Rb": 29.5, "Tl": 33.8, "W": 13.0, "Cl": 32.2}}, "structure": {"cell": {"a": 7.721, "c": 10.814}, "sites": [["Rb", "2c", "1/3", "2/3", 0.25], ["Tl", "2b", 0, 0, 0], ["W", "2d", "2/3", "1/3", 0.25], ["Cl", "12i", 0.0818, 0.4103, 0.622]], "relaxed_in": "r²SCAN+U+rVV10 (U = 3 eV on W)", "starting_structure": "a calculated one from the Alexandria database"}, "ground_state": {"method": "r²SCAN+U+rVV10", "program": "our DFT code", "energy_above_hull_meV_per_atom": 97, "magnetic_order": "antiferromagnetic", "kind_of_order_is_decided_in_this_method": false}, "notes_on_the_results": {"notes": ["The basins leave out 3% of the cell, where the density is under 0.001 electrons per bohr³.", "The remaining notes are on the crystal's structure and ground state.", "The magnetic order is undecided, since the lowest states are too close to rank with confidence. The spins lie 7.0 Å or more apart and hardly couple, so they would be paramagnetic at all but the lowest temperatures.", "The gap depends on the order: in r²SCAN+U+rVV10 and on the same k-points, another state, with a net moment of 2.0 μB per formula unit, has a gap that is 0.26 eV narrower.", "The gap in r²SCAN+U+rVV10 may be too narrow, but a U on Mo or W can also open a gap in a crystal that is really a metal."]}, "run_times": {"this_property": ["Our DFT code, r²SCAN+U+rVV10 single point with Bader charges (18 atoms, 81 k-points, spin-polarised): 51 s on 16 vCPUs (Intel Xeon)."]}}